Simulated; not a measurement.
{"formula": "Ba7Pt5", "space_group": "C2/m", "property": "electric field gradients and quadrupole couplings", "method": {"name": "r²SCAN", "program": "dft", "known_error": "These runs use's own PAW data, which differ from the ground state's."}, "notes": ["The gradients are for atoms at rest. Vzz is the tensor's principal value of largest size. A coupling is the size of eQVzz/h, for the isotope's tabulated quadrupole moment Q (Stone, IAEA, INDC(NDS)-0833, 2021). A site's number counts its element's sites in the structure's order.", "Spin–orbit coupling is left out, which can move the gradients at and beside Pt. In our tests it moved some heavy elements' by next to nothing, and Bi's in Bi₂Se₃ by over half."], "values": {"sites": {"Ba1": {"Vzz_1e21_V_per_m2": 11.2, "asymmetry": 0.01, "isotope": "137Ba", "quadrupole_coupling_size_MHz": 64.2, "highest_NQR_line_MHz": 32.1}, "Ba2": {"Vzz_1e21_V_per_m2": 7.65, "asymmetry": 0.1, "isotope": "137Ba", "quadrupole_coupling_size_MHz": 43.6, "highest_NQR_line_MHz": 21.8}, "Ba3": {"Vzz_1e21_V_per_m2": 6.85, "asymmetry": 0.06, "isotope": "137Ba", "quadrupole_coupling_size_MHz": 39.1, "highest_NQR_line_MHz": 19.5}, "Ba4": {"Vzz_1e21_V_per_m2": -3.98, "asymmetry": 0.36, "isotope": "137Ba", "quadrupole_coupling_size_MHz": 22.7, "highest_NQR_line_MHz": 11.6}, "Pt1": {"Vzz_1e21_V_per_m2": 10.6, "asymmetry": 0.44, "Vzz_axis": "at 39° to its shortest bond (to Ba)"}, "Pt2": {"Vzz_1e21_V_per_m2": -7.54, "asymmetry": 0.5, "Vzz_axis": "at 78° to its shortest bond (to Ba)"}, "Pt3": {"Vzz_1e21_V_per_m2": 6.4, "asymmetry": 0.45, "Vzz_axis": "at 37° to its shortest bond (to Ba)"}}}, "structure": {"cell": {"a": 14.926, "b": 4.433, "c": 13.352, "beta": 105.46}, "sites": [["Ba", "2a", 0, 0, 0], ["Ba", "4i", 0.1551, 0, 0.549], ["Ba", "4i", 0.2383, 0, 0.8568], ["Ba", "4i", 0.4597, 0, 0.7157], ["Pt", "2d", 0, 0.5, 0.5], ["Pt", "4i", 0.1942, 0, 0.313], ["Pt", "4i", 0.3835, 0, 0.0741]], "relaxed_in": "r²SCAN", "starting_structure": "a calculated one from the Alexandria database"}, "ground_state": {"method": "r²SCAN", "program": "dft", "energy_above_hull_meV_per_atom": 35, "magnetic_order": "none"}, "notes_on_the_results": {"notes": ["By Löwdin's projections in the DFT code, Pt1's d orbitals hold 9.22 electrons, and dxy + dx²−y² − (dxz + dyz)/2 − dz² is +0.03, with z along the axis of Vzz; Pt2's d orbitals hold 9.26 electrons, and dxy + dx²−y² − (dxz + dyz)/2 − dz² is −0.01, with z along the axis of Vzz; Pt3's d orbitals hold 9.23 electrons, and dxy + dx²−y² − (dxz + dyz)/2 − dz² is +0.02, with z along the axis of Vzz. These counts move charge from anions to cations, so they compare only between sites with like neighbours, and to about 0.03 electron. A positive imbalance makes Vzz more positive, but uneven p orbitals, which aren't counted, often outweigh it.", "The gradient at Pt1, Pt2 and Pt3 is what is left of large parts that cancel.", "At Ba1, Ba2, Ba3 and Ba4, a coarser mesh of k-points may change the gradient by up to a quarter, or by 0.04 × 10²¹ V/m² where it is small.", "We haven't compared a gradient at Pt1, Pt2 and Pt3 with measurement, so the known error doesn't cover it."]}, "run_times": {"this_property": ["r²SCAN single point with electric field gradients (12 atoms, 540 k-points): 59 s on 16 vCPUs (Intel Xeon).", "r²SCAN single point with electric field gradients on a coarser k-mesh as a check (12 atoms, 225 k-points): 57 s on 4 vCPUs (Intel Xeon).", "r²SCAN single point (12 atoms, 225 k-points): 23 s on 16 vCPUs (AMD EPYC).", "Together these used 26 vCPU-minutes."]}}